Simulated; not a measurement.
{"formula": "TaMnNi", "space_group": "Imma", "property": "magnetic ground state among collinear orders", "method": {"name": "r²SCAN", "program": "dft", "known_error": "On metals of V to Ni other than oxides and halides in our tests, it told rightly whether a magnet has a net moment or is an antiferromagnet in 82 of 96, made strong magnets' net moments 14% too large on average, and gave moments to 13 of 22 that have no magnetic order. Its competing phases and elements may have used any of our builds. Put on one zero, their energies agreed within 0.13 meV per atom in nine of ten, but about one magnetic run in fifty ended in another state."}, "notes": ["The moments are spins alone, and a site's is that within a sphere whose radius is about 0.4 of its atom's shortest bond.", "The values with spin–orbit coupling rest on a further run, with no atom moved and the spins started along c. All the others leave it out.", "Plain r²SCAN's moments in the antiferromagnetic metals that we tested were about right where the measured ones are large, but 1 to 2 μB too high where those are about 2 μB or less. Plain r²SCAN also gives moments, small or large, to many metals that have no magnetic order."], "caution": "Some of these results are doubtful; see the notes after them.", "structure": {"cell": {"a": 4.804, "b": 4.872, "c": 6.887}, "sites": [["Ta", "4e", 0, 0.25, 0.6227], ["Mn", "4c", 0.25, 0.25, 0.25], ["Ni", "4a", 0, 0, 0]], "relaxed_in": "r²SCAN", "starting_structure": "a calculated one from the Alexandria database"}, "values": {"magnetic_order": "antiferromagnetic", "kind_of_order_is_decided_in_this_method": true, "net_moment_μB_per_formula_unit": 0.0, "site_moments_μB": {"Mn": [2.83, -2.83]}, "with_spin_orbit": {"sizes_of_spin_moments_μB": {"Mn": 2.83}}, "without_it_on_the_same_k_points": {"sizes_of_spin_moments_μB": {"Mn": 2.83}}, "list_of_orders": [{"order": "parallel spins on Mn with Ta opposed", "energy_meV_per_magnetic_atom": 0}, {"order": "spins opposed in half of the Mn–Mn pairs at 2.48 Å and half at 4.16 Å", "energy_meV_per_magnetic_atom": 10.9}, {"order": "the ground state's order (spins opposed in all of the Mn–Mn pairs at 2.48 Å and half at 4.16 Å)", "energy_meV_per_magnetic_atom": 16.4}, {"order": "spins opposed in all of the Mn–Mn pairs at 2.48 Å and all at 4.16 Å", "energy_meV_per_magnetic_atom": 27}]}, "ground_state": {"method": "r²SCAN", "program": "dft", "energy_above_hull_meV_per_atom": 66}, "notes_on_the_results": {"notes": ["By their coarse meshes of k-points, the list's energies can be several meV off.", "Spins are opposed in all of the Mn–Mn pairs at 2.40 Å.", "This is the lowest state found from 12 collinear starts. The list's distances and energies, per Mn, are from rougher runs with fewer k-points, on the structure relaxed from parallel spins. With the two compared states relaxed and with the full k-points, this state lies 23 meV per Mn below the state whose large Mn spins are parallel. The list leaves out further states, from +30 up.", "In its magnetic order, a distortion shifts atoms by up to 0.01 Å, which is averaged out in the structure that is given."]}}